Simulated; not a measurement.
{"formula": "GdCuO2", "space_group": "R-3m", "property": "surface energy and band edges", "of": {"face": "(0 1 -1 5)", "termination": "half a plane of GdO2, with Cu at 1.15 Å beneath it as cut"}, "method": {"name": "r²SCAN on a slab, with HSE06 for the band edges that are marked so", "program": "dft", "known_error": "Magnets with a gap are untested, and on ten faces of other crystals ionisation energies were on average 0.8 eV too low in r²SCAN and 0.4 eV off in HSE06, and up to 1.7 and 1.1 too low."}, "notes": ["The slab was started in the crystal's magnetic order, and no other was tried at the face.", "The band edges are the crystal's own, and leave out the face's states in the gap.", "The moments are sizes, for each element's outermost atoms, however deep those lie. Each is within a sphere whose radius is about 0.4 of its atom's shortest bond, so a change in that bond at the face changes the value by that alone.", "The cut leaves half of one plane on each side, and a face that ends in a whole plane can have very different values.", "The cut breaks 7.2 Gd–O (2.33 Å) and 3.6 Cu–O (1.80 Å) bonds per nm², for the two new faces together.", "The slab's atoms weren't shaken in DFT, so any distortion that orders the orbitals at the face may have been missed. In our tests with a U on six faces whose ions have a choice of orbitals, shaking lowered two surface energies, by 12 and 23%.", "The slab is bare and stoichiometric. A learned potential (PET-OMat, with Tb for Gd) chose its cut and starting positions, from which r²SCAN relaxed it, with its middle held. A reconstruction may have been missed.", "The remaining notes are on the crystal's structure and ground state.", "r²SCAN binds monovalent Cu in oxides too weakly against divalent Cu and the metal, by about 0.1 eV for each Cu atom in our test against measurement. So it makes Cu₂O unstable against CuO and Cu, though the real one is stable.", "The gap in r²SCAN is typically 20 to 30% too narrow, by our tests.", "r²SCAN can choose the wrong magnetic order, or give one to a crystal that really has none."], "caution": "Some of these results are doubtful; see the notes after them.", "values": {"surface_energy_J_per_m2": 1.11, "ionisation_energy_eV": 5.2, "electron_affinity_eV": 2.28, "ionisation_energy_hse06_eV": 5.91, "electron_affinity_hse06_eV": 2.01, "gap_at_face_eV": 1.45, "filled_surface_states_above_valence_top_eV": 0.57, "empty_surface_states_below_conduction_bottom_eV": 0.89, "tensile_surface_stress_averaged_over_directions_N_per_m": 1.1, "outer_atoms_move_out_from_slab_middle_A": {"O": {"least": -0.35, "greatest": -0.1}, "Gd": -0.3}, "moment_within_spheres_of_topmost_atoms_μB": {"Gd": 6.84}, "their_moment_within_spheres_in_the_crystal_μB": {"Gd": 6.86}}, "structure": {"cell": {"a": 3.612, "c": 16.998}, "sites": [["Gd", "3a", 0, 0, 0], ["Cu", "3b", 0, 0, 0.5], ["O", "6c", 0, 0, 0.3939]], "relaxed_in": "r²SCAN", "starting_structure": "a calculated one, made by putting other elements into a structure from the Materials Project or the Crystallography Open Database and relaxing it with the learned potential PET-OMat", "slab": {"atoms": 80, "thickness_A": 23.0, "surface_cell": {"a": 3.61, "b": 15.4, "gamma": 90.0}}}, "ground_state": {"method": "r²SCAN", "program": "dft", "energy_above_hull_meV_per_atom": 22, "magnetic_order": "antiferromagnetic"}, "notes_on_the_results": {"notes": ["Relaxing moves Cu atoms by up to 1.3 Å, so the values are of a face that has rearranged, and may no longer end as it was cut.", "Another cut of this face gives 1.08 J/m²."]}, "run_times": {"this_property": ["The learned potential PET-OMat, first guess at the structure, which DFT may not use (8 atoms): 7 s on 4 vCPUs (Intel Xeon).", "The learned potential PET-OMat, screening and relaxations of candidate slabs, 3 runs (at most 96 atoms): from 41 s (1 face) to 4.0 min (12 faces) on 16 vCPUs, summing to 6.3 min.", "r²SCAN relaxation in a fixed cell (32 atoms, 9 k-points, spin-polarised, cell with vacuum, 4 steps): 94 s on 4 vCPUs (AMD EPYC 9R45).", "r²SCAN relaxation in a fixed cell, 7 runs (spin-polarised, cell with vacuum): from 30 s (48 atoms, 6 k-points, 5 steps) to 5.3 min (80 atoms, 10 k-points, 7 steps) on 16 vCPUs, summing to 13 min.", "r²SCAN single point, 3 runs (spin-polarised): from 18 s (8 atoms, 108 k-points) to 80 s (32 atoms, 12 k-points, cell with vacuum) on 4 vCPUs, summing to 2.0 min.", "r²SCAN single point, 12 runs (spin-polarised): from 7 s (16 atoms, 72 k-points) to 2.9 min (80 atoms, 12 k-points, cell with vacuum) on 16 vCPUs, summing to 11 min.", "r²SCAN single point with band energies, 4 runs (spin-polarised, cell with vacuum): from 89 s (72 atoms, 8 k-points, bands at 17 k-points) to 4.8 min (80 atoms, 12 k-points, bands at 21 k-points) on 16 vCPUs, summing to 13 min.", "r²SCAN single point with band energies (8 atoms, 64 k-points, bands at 1 k-point, spin-polarised): 10 s on 4 vCPUs (Intel Xeon).", "HSE06 single point with band energies (8 atoms, 64 k-points, bands at 2 k-points, spin-polarised): 29 s on 16 vCPUs (AMD EPYC).", "HSE06 single point, 4 runs (4 k-points, spin-polarised, cell with vacuum): from 46 s (32 atoms) to 2.9 min (48 atoms) on 16 vCPUs, summing to 8.5 min.", "Together these used 14 vCPU-hours.", "These runs were for 4 cuts of its faces together."]}}